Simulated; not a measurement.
{"formula": "AlTaO4", "space_group": "C2/m", "property": "point defect", "of": {"defect": "Al on Ta's site"}, "method": {"name": "HSE06 supercell at one k-point, with the atoms held where r²SCAN left them after a search in PBEsol, and corrected for its size", "program": "VASP 6.6.1, with our DFT code for the band gap and the permittivities, and pydefect 0.10.1 for the correction", "known_error": "This sort of defect wasn't checked systematically, but donors' levels deeper than 0.1 eV were 0.3 eV from measured ones on average, and anion vacancies' 0.5 eV."}, "notes": ["Charges from +2 to −2 were calculated, in a supercell of 96 atoms whose images lie 9.9 Å apart. There, at one mean-value k-point, away from Γ, VASP relaxed 15 defect structures with PBEsol, and then, with r²SCAN, the best at each charge that the defect held. A relaxation stops, often at its first step in the second functional, once it is predicted to gain under 4 meV more in the first or 8 meV in the second, and that gain is counted. One that runs out of steps may have up to 50 meV left. The size correction (after Kumagai and Oba) uses a static permittivity of 9.0 to 13.3 by axis.", "Only the nearest neighbours are listed, so longer bonds may be left out.", "In such a compound of Ta, HSE06's gap may be too wide as well as too narrow, and the levels' depths err with it.", "The remaining notes are on the crystal's structure and ground state.", "A real form can lie above another if it is made at high pressure or temperature. DFT can also misrank two forms, as r²SCAN puts rutile above anatase, and hcp Co above bcc.", "In a wide-gap oxide of Ti, V, Nb, Ta, Mo or W, the gap in r²SCAN is typically 0 to 15% below the measured edge of absorption, by our tests."], "caution": "Some of these results are doubtful; see the notes after them.", "structure": {"cell": {"a": 12.131, "b": 3.779, "c": 6.457, "beta": 107.69}, "sites": [["Al", "4i", 0.2009, 0, 0.3208], ["Ta", "4i", 0.1057, 0, 0.7334], ["O", "4i", 0.0576, 0, 0.3646], ["O", "4i", 0.1413, 0, 0.026], ["O", "4i", 0.2623, 0, 0.642], ["O", "4i", 0.3585, 0, 0.2974]], "relaxed_in": "r²SCAN", "starting_structure": "a measured one from the Crystallography Open Database"}, "values": {"host_band_gap_eV": 5.74, "stable_charges": [1, -1, -2], "transition_levels": [{"charges": "+1/-1", "above_valence_band_eV": 1.69, "below_conduction_band_eV": 4.05}, {"charges": "-1/-2", "above_valence_band_eV": 2.68, "below_conduction_band_eV": 3.06}]}, "ground_state": {"method": "r²SCAN", "program": "our DFT code", "energy_above_hull_meV_per_atom": 7, "magnetic_order": "none"}, "notes_on_the_results": {"notes": ["VASP then ran HSE06 on five of the defect's structures and on the perfect cell, with the atoms held. Those are the states that were stable in r²SCAN or might become so, and the hybrid hasn't tested any other charge. The valence-band top is the perfect cell's highest level, moved by r²SCAN's step from its k-point to the true top, and the gap of 5.7 eV is HSE06's by our DFT code. These values leave out spin–orbit coupling, which hardly changes the ground state's gap.", "As the Fermi level rises through the gap, the defect's charge goes from +1 to −1, then −2. (+1/−1) lies 1.69 eV above the valence-band top and 4.05 eV below the conduction-band bottom. It takes more than one electron at once (negative U), and there the charge 0 lies 1.08 eV higher. (−1/−2) lies 2.68 eV above the valence-band top and 3.06 eV below the conduction-band bottom.", "Counting from the valence-band top, the study from r²SCAN's energies, in the same gap, has (+2/+1) at 0.06 eV; (+1/−1) at 1.52 eV; (−1/−2) at 2.66 eV.", "At a charge of −2, it has 5 O at 1.72 to 2.21 Å, where Ta had 5 O at 1.81 to 2.15 Å. At a charge of −1, with one unpaired electron and 86% of the atoms' spin on one O, it has 6 O at 1.83 to 2.09 Å, where Ta had 5 O at 1.81 to 2.15 Å. At a charge of +1, with one unpaired electron and 93% of the atoms' spin on two O, it has 5 O at 1.80 to 1.87 Å, where Ta had 5 O at 1.81 to 2.15 Å (of which 1 O is now 2.36 Å away), and lies 0.6 Å off the site, and one O atom has moved 1.6 Å off its site.", "At a charge of +1, HSE06 leaves a force of 1.2 eV/Å, net of any in the perfect cell, on an atom, so that state might gain up to some tenths of an eV by relaxing.", "The remaining notes are on the crystal's structure and ground state.", "The crystal lies 7 meV per atom above another structure of this formula, a measured one (COD 9004254) in space group Pbcn."]}, "run_times": {"this_property": ["Our DFT code, r²SCAN single point (12 atoms, 72 k-points): 5 s on 4 vCPUs (Intel Xeon Platinum 8375C).", "Our DFT code, HSE06 single point with band energies (12 atoms, 36 k-points, bands at 7 k-points): 35 s on 16 vCPUs (AMD EPYC).", "Our DFT code, r²SCAN single point with band energies (12 atoms, 128 k-points, bands at 4 k-points): 8 s on 4 vCPUs (AMD EPYC).", "Our DFT code, r²SCAN DFPT Γ-point phonons, permittivity and Born charges with their ground state (12 atoms, 72 k-points, further k-points of its own for the field's response): 15 s on 16 vCPUs (AMD EPYC).", "pydefect, finite-size charge corrections, 19 runs: 2 to 4 s each on 4 vCPUs (AMD EPYC), summing to 55 s.", "Its runs, timed or not, include those on the perfect crystal, and the semilocal search for the defect's structures."]}}